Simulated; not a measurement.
{"formula": "Cu5O2(AsO4)2", "space_group": "P-1", "property": "magnetic ordering temperature, exchange couplings and magnons", "method": {"name": "r²SCAN fit to collinear orders' energies, with a classical Monte Carlo", "program": "The DFT code and UppASD 6.0.2", "known_error": "On insulators in our tests, it came within a quarter of the measured ordering temperature for 8 of 17, and was mostly too high."}, "notes": ["These values belong to the calculated collinear order, which may well not be the real one, and another order would have others.", "The couplings are from the energies of collinear orders, with the relaxed crystal held. 26 runs were made, in cells of up to 34 atoms. The k-meshes have 48 to 96 points.", "The Curie–Weiss temperature is much rougher than an ordering temperature, and can have the wrong sign where couplings compete.", "With the same couplings, quantum spins S would have mean-field and Curie–Weiss temperatures (S + 1)/S times as large as these classical ones.", "An element's sites are numbered as they come in the structure.", "The remaining notes are on the crystal's structure and ground state.", "r²SCAN can choose the wrong magnetic order, or give one to a crystal that really has none."], "caution": "Some of these results are doubtful; see the notes after them.", "values": {"neel_temperature_K": null}, "structure": {"cell": {"a": 5.132, "b": 6.238, "c": 6.3, "alpha": 100.49, "beta": 96.1, "gamma": 95.13}, "sites": [["Cu", "1a", 0, 0, 0], ["Cu", "2i", 0.1397, 0.6632, 0.2207], ["Cu", "2i", 0.2584, 0.1238, 0.5561], ["As", "2i", 0.4087, 0.6635, 0.7715], ["O", "2i", 0.0174, 0.9424, 0.2849], ["O", "2i", 0.1961, 0.436, 0.6654], ["O", "2i", 0.2839, 0.3903, 0.1509], ["O", "2i", 0.2924, 0.8079, 0.9911], ["O", "2i", 0.4213, 0.8163, 0.5721]], "relaxed_in": "r²SCAN", "starting_structure": "a calculated one from the Materials Project"}, "ground_state": {"method": "r²SCAN", "program": "dft", "energy_above_hull_meV_per_atom": 14, "magnetic_order": "antiferromagnetic"}, "notes_on_the_results": {"notes": ["This fit gave KCuF₃ five times its measured temperature, so with spins on Cu none of the figures below is given as a value.", "They are fitted to E = −Σ J e·e over pairs of unit vectors, so a positive J favours parallel spins. There are 16 couplings, out to 5.1 Å, which take in those of longer bonds. Of the couplings, 6 are too small to tell from none, and taken as none. The fit misses the energies by 0.72 meV per spin, where those energies span 28 meV per spin. So large a misfit could hide weak couplings that matter, so the results are rough. The spins are Cu1 1.0, Cu2 1.0 and Cu3 1.0 μB, by the orders' net moments.", "The chief couplings in meV, each with the first atom's number of such neighbours and how their spins lie: Cu1–Cu2 +2.5 (2 at 2.82 Å, opposed), −2.0 (2 at 5.13 Å, opposed); Cu2–Cu3 +6.5 (1 at 2.89 Å, parallel), +5.2 (1 at 3.21 Å, parallel), +1.4 (1 at 3.31 Å, opposed), −2.2 (1 at 4.34 Å, opposed), −2.0 (1 at 5.00 Å, opposed); Cu3–Cu3 −3.8 (1 at 3.11 Å, opposed); Cu1–Cu3 −16.3 (2 at 3.40 Å, opposed), −5.2 (2 at 3.53 Å, opposed).", "All of one atom's couplings add up to: Cu1 +41.9, Cu2 +13.9, Cu3 +39.7 meV. In such a sum each counts as positive where it favours this order. In the model, parallel spins lie 20 meV per spin above this order, with the structure held.", "In the model this order is stable against every small turn, so no spiral, canting or other order lies lower.", "In a classical Monte Carlo (UppASD) it orders at 62 K, against 137 K in mean field. Its layers or chains are hardly coupled, or their couplings cancel, and a lone layer or chain of such spins never quite orders. So the Monte Carlo's figure is only an estimate: the temperature at which the order spreads across the finite sample that was simulated, or across one of its layers. Whether and where the real crystal orders would depend on its anisotropy and on quantum fluctuations, which are left out. The Curie–Weiss temperature is −43 K.", "Magnons, by UppASD's linear spin-wave theory without anisotropy: their band is 88 meV wide, and long waves travel at 12 km/s in the fastest direction and 1.4 in the slowest.", "The remaining notes are on the crystal's structure and ground state.", "Without a U, the gap in r²SCAN of a compound with moments on an open d shell can be several times too narrow."]}, "run_times": {"this_property": ["r²SCAN single point, 26 runs (spin-polarised): from 18 s (17 atoms, 96 k-points) to 1.9 min (34 atoms, 4×4×4 k-mesh) on 16 vCPUs, summing to 21 min.", "UppASD, classical Heisenberg Monte Carlo temperature scan with the model's ground state and spin waves (10 spins and 38 couplings per cell, supercells of some thousands of spins): 23 s on 16 vCPUs (AMD EPYC).", "Together these used 5.7 vCPU-hours."]}}